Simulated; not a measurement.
{"formula": "Ba2Pt6SnGe", "space_group": "C2/m", "property": "plasma frequency and Fermi velocity", "method": {"name": "r²SCAN", "program": "The DFT code and BoltzTraP2 26.3.1", "known_error": "In our tests on 28 metals, its plasma frequencies missed the measured ones by 13% in the median and were mostly too high, most of all in the magnets Fe and FeSn, at 1.7 and 2.6 times the measured."}, "notes": ["BoltzTraP2 interpolated the bands from 694 irreducible k-points. The sums over the Fermi surface are at 300 K, without spin–orbit coupling. The plasma frequency is Drude's, unscreened. All electrons are taken to have one mean free path λ, which isn't calculated. Correlations that make electrons heavier are left out."], "values": {"plasma_frequency_eV": 3.31, "rms_fermi_velocity_1e5_m_per_s": 6.12, "resistivity_times_mean_free_path_1e-16_ohm_m2": 28.5, "lowest_plasma_frequency_eV": 2.76, "highest_plasma_frequency_eV": 3.8, "resistivity_times_mean_free_path_along_best_axis_1e-16_ohm_m2": 22.6, "resistivity_times_mean_free_path_along_worst_axis_1e-16_ohm_m2": 42.6}, "structure": {"cell": {"a": 12.47, "b": 5.665, "c": 8.553, "beta": 130.53}, "sites": [["Ba", "4i", 0.2482, 0, 0.8057], ["Pt", "4i", 0.2526, 0, 0.378], ["Pt", "8j", 0.0342, 0.251, 0.2931], ["Sn", "2a", 0, 0, 0], ["Ge", "2d", 0, 0.5, 0.5]], "relaxed_in": "r²SCAN", "starting_structure": "a calculated one from the Alexandria database"}, "ground_state": {"method": "r²SCAN", "program": "dft", "energy_above_hull_meV_per_atom": 24, "magnetic_order": "none"}, "notes_on_the_results": {"notes": ["The plasma frequency is 3.80 eV along b, 3.29 normal to the bc plane and 2.76 along c, with a root mean square of 3.31. On their own k-mesh, these sums have 0.26 states per eV and atom at the Fermi level.", "The resistivity times λ is 22.6 × 10⁻¹⁶ Ω m² along b, 26.5 normal to the bc plane and 42.6 along c, with a harmonic mean of 28.5."]}, "run_times": {"this_property": ["r²SCAN single point with band energies, 5 runs (10 atoms, 200 k-points): from 13 s (bands at 95 k-points) to 30 s (bands at 320 k-points) on 16 vCPUs (AMD EPYC), summing to 1.9 min.", "BoltzTraP2, band interpolation and Boltzmann transport, 3 runs (10 atoms, 4 bands): from 4 s (95 irreducible k-points) to 4 s (694 irreducible k-points) on 4 vCPUs (Intel Xeon), summing to 12 s.", "Together these used 32 vCPU-minutes."]}}